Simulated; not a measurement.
{"formula": "ScZr4Ni5Sn5", "space_group": "R3m", "property": "Mössbauer parameters", "of": {"nucleus": "119Sn"}, "method": {"name": "r²SCAN", "program": "dft", "known_error": "In our tests its isomer shifts missed 27 measured ones by 0.12 mm/s on average, and its splittings were typically a quarter off, and too large for tin(II)."}, "notes": ["The parameters are for atoms at rest. Velocities are for the γ ray of 23.87 keV. The splitting has the sign of eQVzz, for the excited level's tabulated quadrupole moment Q of −132 mb (Stone, IAEA, INDC(NDS)-0833, 2021). A site's number counts its element's sites in the structure's order.", "The isomer shift is against CaSnO₃ or SnO₂, from the density at the nucleus by a straight line that is fitted to the measured shifts of 27 sites. How well it ranks similar crystals hasn't been tested.", "Spin–orbit coupling is left out, which can move the gradients at and beside Sn. In our tests it moved some heavy elements' by next to nothing, and Bi's in Bi₂Se₃ by over half."], "values": {"sites": {"Sn1": {"isomer_shift_mm_per_s": 1.52, "quadrupole_splitting_mm_per_s": 0.01, "Vzz_1e21_V_per_m2": -0.107, "asymmetry": 0, "Vzz_axis": "along c (towards a neighbouring Ni)"}, "Sn2": {"isomer_shift_mm_per_s": 1.58, "quadrupole_splitting_mm_per_s": 0.07, "Vzz_1e21_V_per_m2": -0.84, "asymmetry": 0, "Vzz_axis": "along c (towards a neighbouring Ni)"}, "Sn3": {"isomer_shift_mm_per_s": 1.52, "quadrupole_splitting_mm_per_s": -0.01, "Vzz_1e21_V_per_m2": 0.142, "asymmetry": 0, "Vzz_axis": "along c (towards a neighbouring Ni)"}, "Sn4": {"isomer_shift_mm_per_s": 1.55, "quadrupole_splitting_mm_per_s": 0.1, "Vzz_1e21_V_per_m2": -1.16, "asymmetry": 0, "Vzz_axis": "along c (towards a neighbouring Ni)"}, "Sn5": {"isomer_shift_mm_per_s": 1.52, "quadrupole_splitting_mm_per_s": -0.03, "Vzz_1e21_V_per_m2": 0.36, "asymmetry": 0, "Vzz_axis": "along c (towards a neighbouring Ni)"}}, "mean_isomer_shift_mm_per_s": 1.54}, "structure": {"cell": {"a": 4.325, "c": 53.046}, "sites": [["Sc", "3a", 0, 0, 0], ["Zr", "3a", 0, 0, 0.1993], ["Zr", "3a", 0, 0, 0.3993], ["Zr", "3a", 0, 0, 0.5991], ["Zr", "3a", 0, 0, 0.7994], ["Ni", "3a", 0, 0, 0.0501], ["Ni", "3a", 0, 0, 0.2493], ["Ni", "3a", 0, 0, 0.4497], ["Ni", "3a", 0, 0, 0.6486], ["Ni", "3a", 0, 0, 0.8494], ["Sn", "3a", 0, 0, 0.0997], ["Sn", "3a", 0, 0, 0.2995], ["Sn", "3a", 0, 0, 0.4995], ["Sn", "3a", 0, 0, 0.6992], ["Sn", "3a", 0, 0, 0.8993]], "relaxed_in": "r²SCAN", "starting_structure": "a calculated one from the Materials Project"}, "ground_state": {"method": "r²SCAN", "program": "dft", "energy_above_hull_meV_per_atom": 5, "magnetic_order": "none"}, "notes_on_the_results": {"notes": ["By Löwdin's projections, Sn2's valence shell holds 1.41 s and 3.28 p electrons, of which the p orbital along the axis of Vzz holds 1.11 electrons, and the two across it 1.09 each on average; Sn4's valence shell holds 1.40 s and 3.35 p electrons, of which the p orbital along the axis of Vzz holds 1.13 electrons, and the two across it 1.11 each on average; Sn5's valence shell holds 1.37 s and 3.27 p electrons, of which the p orbital along the axis of Vzz holds 1.09 electrons, and the two across it 1.09 each on average. These counts move charge from anions to cations, so they compare only between sites with like neighbours, and to about 0.03 electron. In our tests an imbalance of under 0.2 electron followed the gradient poorly. In a few test crystals an s electron was worth about +3.6 mm/s of shift, and a p electron −0.4."]}, "run_times": {"this_property": ["r²SCAN single point with electric field gradients, 2 runs (15 atoms): 24 s (361 k-points) and 54 s (675 k-points) on 16 vCPUs.", "r²SCAN single point (15 atoms, 361 k-points): 53 s on 16 vCPUs (Intel Xeon).", "Together these used 35 vCPU-minutes."]}}